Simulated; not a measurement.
{"material": "amorphous SiO₂/largely crystalline HfO₂ with an oxide layer of 50% Ho and 50% Lu", "family": "dipole layers between amorphous silica and largely crystalline hafnia", "design": {"dopant": "Lu", "codopant": "Ho", "share": 50}, "added_cations_1e14_per_cm2": {"Ho": 3.63, "Lu": 3.63}, "method": "Learned potentials made this structure. NEP89 quenched the two films, and PET-MAD relaxed them, and then, with every mass set to 25 u, melted the middle of the stack at 5000 K, held it at 3200 K for 4.5 ps, cooled it to 1400 K in 9 ps and then to 100 K, and relaxed it. r²SCAN in our DFT code at 500 eV (PAW, Γ point, dipole correction) then relaxed it for up to 12 steps, towards 0.12 eV/Å. Atoms tagged 0 stayed where the potentials put them, and those tagged 2 moved as one body. The undoped stacks' and crystalline oxides' values were calculated beforehand in our DFT code, with the same PAW files. A threshold shift is the vacuum step of a blank, which is the same stack with a layer of HfO₂, less this stack's. The learned potential is poor for open 4f shells, so it melted Y in place of Ho, and only the DFT relaxation tells the two apart. There Ho is trivalent, with its 4f electrons held in the core, so their levels are left out of the gap.", "check_against_measurements": "This method missed its check: for six elements, differences between mean shifts were 0.32 V off, where 0.25 was allowed and predicting no change gives 0.44. That supports a large change's direction, and not its size. The other quantities are unchecked. No measured shift was compared for Ho. No measured shift was compared for Lu.", "limits": "There is no silicon channel, gate metal or fixed charge, and the layer was put at the interface by hand. The potentials have no explicit long-range electrostatics. PET-MAD's energies favour large dipoles more than r²SCAN's do, so it probably exaggerates differences between layers. The slab's free faces can set its gap. The melt's height is fixed by an assumed volume for each oxide, which the added thickness mostly repeats.", "note": "This is one small glass. Its step scatters from glass to glass by 0.6 to 1.2 V, depending on the layer, so only the mean of many is a prediction. A state's shares are as our DFT code divides it among the atoms, and another division would give other shares.", "caution": "Some of these results are doubtful; see the notes after them.", "zero_of_the_shifts": "The blank only adds HfO₂ to HfO₂, which should shift nothing, yet its vacuum step lies 0.26 ± 0.05 V from that of the stack with no layer, for an unknown cause. So the zero of these shifts is unsure by about that much, and those from the blank were mostly more negative than the measured ones. This layer's mean shift is negative from the blank and positive from the stack with no layer, so the calculation doesn't show which way it moves a threshold.", "threshold_shift_of_all_cells_V": {"mean": -0.219, "standard_error": 0.072, "cells": 128, "mean_from_the_stack_with_no_layer": 0.046}, "r2SCAN": {"vacuum_step_hafnia_less_silica_eV": -2.035, "slab_gap_eV": 3.371, "highest_filled_state_shares": {"O": 0.95, "Si": 0.02, "Hf": 0.0, "Ho": 0.03, "Lu": 0.0}, "lowest_empty_state_shares": {"O": 0.4, "Si": 0.0, "Hf": 0.6, "Ho": 0.0, "Lu": 0.0}, "threshold_shift_V": 0.206, "largest_force_left_eV_per_angstrom": 0.097, "dopants": {"Ho": {"effective_coordination_number": 4.91, "oxygen_bond_angstrom": 2.231, "share_of_its_oxygens_on_Si": 0.35, "share_of_its_oxygens_on_Hf": 0.6}, "Lu": {"effective_coordination_number": 5.42, "oxygen_bond_angstrom": 2.211, "share_of_its_oxygens_on_Si": 0.29, "share_of_its_oxygens_on_Hf": 0.76}}, "Si_O_Si_bridges": 41, "oxygens_on_one_Si": 14, "O_O_bonds": 0}, "structure_from_the_learned_potentials": {"cell_angstrom": [10.5, 10.5, 29.0], "elements": "O O Si O O Si O O O O Si Si O Si O O Si Si Si O Si O O O Si Si O O O O Si Si O O O O Si O O O O O Si O Si Si O Si O O O O Si O O O O O O O O Si O Si Si Si O O Si O O O O O Hf O O O O O O Hf Hf Hf Hf O Hf Hf O O O O O O O Hf O Hf O O O O O O Hf O Hf Hf O O Hf O Hf O O O O O Hf Hf Hf O O Hf O O O Hf O O O Hf Hf O O Hf O O O O Hf Hf O O Ho O O O O O Lu O Lu O O Lu Ho O O Ho Lu Ho O O", "tags": "10011100110111100111001010010100011010000001010000110001011001111111010121122121211112211111222221211221122211222122111111112222111221221211222211111111111111111111", "positions_angstrom": [[9.212, 6.017, 11.639], [4.109, 6.675, 7.509], [1.584, 4.051, 8.032], [1.687, 0.083, 12.732], [6.983, 4.509, 11.255], [1.816, 2.569, 10.643], [2.352, 7.379, 5.756], [8.678, 5.124, 7.649], [2.958, 1.611, 10.098], [8.974, 3.819, 9.781], [1.629, 8.667, 6.476], [9.746, 6.738, 13.02], [8.796, 7.983, 13.488], [1.909, 8.82, 9.656], [7.255, 1.444, 11.869], [1.655, 8.47, 8.102], [7.398, 9.168, 8.565], [2.073, 7.154, 12.044], [0.52, 0.174, 11.655], [0.061, 7.353, 18.218], [3.836, 0.393, 6.334], [2.869, 3.189, 7.564], [2.192, 5.558, 12.242], [0.127, 3.354, 7.868], [3.69, 7.335, 16.768], [7.943, 5.652, 6.285], [7.91, 9.407, 5.465], [0.724, 9.696, 10.352], [6.96, 10.434, 7.645], [2.028, 7.417, 10.463], [5.672, 6.67, 7.929], [6.789, 10.482, 6.024], [5.194, 10.15, 5.784], [3.336, 9.541, 9.853], [6.192, 9.59, 12.223], [5.534, 3.272, 6.69], [9.237, 9.513, 13.805], [0.074, 8.82, 5.988], [6.182, 8.06, 8.624], [6.534, 6.389, 6.597], [7.602, 4.289, 5.413], [2.514, 9.981, 6.082], [3.943, 3.288, 6.335], [5.413, 0.64, 10.179], [9.007, 8.393, 6.191], [6.674, 0.149, 11.121], [3.984, 0.674, 7.939], [2.973, 6.073, 6.503], [8.116, 2.613, 7.316], [3.692, 1.853, 5.58], [0.482, 1.713, 11.028], [1.662, 3.892, 9.697], [9.042, 3.619, 8.164], [3.614, 4.779, 5.68], [7.008, 1.477, 5.38], [5.535, 6.675, 11.297], [8.846, 6.849, 5.638], [2.306, 3.148, 12.126], [9.187, 3.64, 12.428], [8.65, 8.45, 7.789], [5.913, 5.393, 8.897], [3.973, 0.493, 9.532], [10.488, 9.771, 14.879], [8.621, 4.516, 11.2], [3.368, 4.425, 12.121], [5.702, 5.292, 10.548], [8.069, 10.137, 14.848], [4.332, 4.403, 10.823], [7.038, 2.917, 6.15], [7.65, 9.806, 10.031], [1.665, 5.462, 7.254], [4.219, 4.507, 13.442], [0.535, 5.906, 23.614], [3.097, 4.068, 18.53], [8.708, 4.143, 19.181], [8.176, 7.647, 21.605], [5.455, 0.652, 21.8], [6.961, 3.093, 19.267], [8.22, 2.396, 23.56], [3.423, 2.667, 15.619], [0.53, 2.406, 23.619], [4.649, 1.03, 15.964], [5.274, 7.707, 19.322], [4.872, 4.115, 15.274], [1.651, 4.124, 19.859], [0.528, 9.409, 23.62], [6.928, 4.147, 23.187], [1.539, 7.73, 19.456], [6.722, 4.716, 14.769], [1.047, 4.132, 15.786], [5.13, 8.122, 17.261], [4.628, 5.853, 20.029], [8.176, 4.145, 21.602], [8.22, 9.392, 23.565], [5.455, 4.152, 21.797], [1.678, 7.657, 23.191], [0.205, 0.654, 21.803], [8.518, 7.701, 19.165], [2.925, 7.663, 21.604], [1.592, 1.982, 19.529], [8.747, 0.576, 17.878], [8.175, 0.644, 21.607], [5.455, 7.655, 21.799], [9.465, 2.297, 19.943], [9.565, 0.766, 16.013], [0.203, 7.657, 21.804], [4.34, 2.402, 22.086], [6.926, 7.647, 23.19], [5.583, 4.225, 17.269], [9.411, 2.29, 14.812], [1.676, 0.657, 23.194], [8.225, 5.891, 23.56], [9.591, 2.401, 22.088], [1.584, 9.823, 19.396], [5.779, 2.4, 23.614], [2.971, 9.408, 23.564], [0.245, 4.161, 18.41], [6.126, 0.318, 17.182], [5.123, 4.067, 19.147], [6.807, 9.091, 16.243], [10.477, 0.653, 19.145], [3.39, 0.991, 17.573], [9.548, 9.419, 19.936], [3.19, 0.622, 19.473], [2.926, 4.155, 21.601], [2.976, 5.907, 23.555], [2.973, 2.41, 23.563], [9.593, 5.901, 22.088], [9.176, 5.908, 20.009], [2.477, 7.975, 15.973], [6.888, 8.996, 19.405], [9.589, 9.404, 22.092], [6.924, 0.647, 23.191], [8.137, 7.945, 17.107], [5.782, 5.9, 23.611], [4.343, 5.904, 22.082], [4.317, 9.473, 19.969], [0.205, 4.152, 21.803], [4.478, 2.235, 19.96], [1.436, 5.979, 20.283], [1.68, 4.154, 23.189], [4.338, 9.404, 22.09], [5.778, 9.4, 23.618], [2.926, 0.661, 21.608], [0.421, 3.693, 13.795], [4.271, 6.011, 16.053], [3.177, 7.292, 18.373], [6.816, 6.443, 18.829], [0.628, 1.065, 17.176], [3.174, 7.956, 12.905], [2.285, 9.334, 14.329], [9.601, 10.309, 12.439], [1.981, 2.778, 17.139], [6.377, 7.679, 14.998], [10.015, 5.735, 14.271], [6.822, 5.983, 16.528], [5.424, 7.893, 13.022], [0.649, 7.56, 12.736], [5.85, 2.238, 14.935], [7.065, 0.766, 19.337], [10.423, 5.669, 16.69], [7.45, 2.747, 13.542], [8.56, 4.943, 17.302], [4.236, 10.0, 14.863]]}, "structure_after_r2SCAN": {"cell_angstrom": [10.5, 10.5, 29.0], "elements": "O O Si O O Si O O O O Si Si O Si O O Si Si Si O Si O O O Si Si O O O O Si Si O O O O Si O O O O O Si O Si Si O Si O O O O Si O O O O O O O O Si O Si Si Si O O Si O O O O O Hf O O O O O O Hf Hf Hf Hf O Hf Hf O O O O O O O Hf O Hf O O O O O O Hf O Hf Hf O O Hf O Hf O O O O O Hf Hf Hf O O Hf O O O Hf O O O Hf Hf O O Hf O O O O Hf Hf O O Ho O O O O O Lu O Lu O O Lu Ho O O Ho Lu Ho O O", "tags": "10011100110111100111001010010100011010000001010000110001011001111111010121122121211112211111222221211221122211222122111111112222111221221211222211111111111111111111", "positions_angstrom": [[9.361, 5.83, 11.493], [4.109, 6.675, 7.509], [1.584, 4.051, 8.032], [1.622, 0.042, 12.818], [7.007, 4.513, 11.197], [1.794, 2.433, 10.575], [2.352, 7.379, 5.756], [8.678, 5.124, 7.649], [2.9, 1.436, 10.057], [8.961, 3.679, 9.76], [1.629, 8.667, 6.476], [9.866, 6.481, 12.898], [8.842, 7.667, 13.332], [1.945, 8.713, 9.648], [7.338, 1.419, 11.667], [1.655, 8.47, 8.102], [7.398, 9.168, 8.565], [2.14, 6.96, 11.893], [0.514, 0.06, 11.673], [0.311, 6.769, 17.913], [3.836, 0.393, 6.334], [2.869, 3.189, 7.564], [2.296, 5.39, 12.142], [0.127, 3.354, 7.868], [3.842, 6.857, 16.479], [7.943, 5.652, 6.285], [7.91, 9.407, 5.465], [0.798, 9.581, 10.402], [6.96, 10.434, 7.645], [2.016, 7.242, 10.324], [5.672, 6.67, 7.929], [6.789, 10.482, 6.024], [5.194, 10.15, 5.784], [3.388, 9.4, 9.826], [6.401, 9.53, 12.242], [5.534, 3.272, 6.69], [9.224, 9.19, 13.672], [0.074, 8.82, 5.988], [6.182, 8.06, 8.624], [6.534, 6.389, 6.597], [7.602, 4.289, 5.413], [2.514, 9.981, 6.082], [3.943, 3.288, 6.335], [5.398, 0.496, 10.204], [9.007, 8.393, 6.191], [6.734, 0.077, 11.075], [3.984, 0.674, 7.939], [2.973, 6.073, 6.503], [8.116, 2.613, 7.316], [3.692, 1.853, 5.58], [0.457, 1.609, 11.054], [1.66, 3.797, 9.694], [9.042, 3.619, 8.164], [3.614, 4.779, 5.68], [7.008, 1.477, 5.38], [5.428, 6.583, 11.343], [8.846, 6.849, 5.638], [2.351, 2.983, 12.036], [9.199, 3.494, 12.361], [8.65, 8.45, 7.789], [5.913, 5.393, 8.897], [3.982, 0.371, 9.512], [10.496, 9.355, 14.742], [8.616, 4.387, 11.159], [3.438, 4.242, 11.986], [5.701, 5.251, 10.531], [8.1, 9.79, 14.761], [4.372, 4.268, 10.679], [7.038, 2.917, 6.15], [7.721, 9.768, 10.01], [1.665, 5.462, 7.254], [4.312, 4.2, 13.28], [0.798, 5.303, 23.231], [3.334, 3.422, 18.205], [8.957, 3.555, 18.792], [8.439, 7.044, 21.223], [5.718, 0.049, 21.418], [7.206, 2.527, 18.883], [8.483, 1.792, 23.177], [3.596, 2.178, 15.309], [0.793, 1.803, 23.236], [4.795, 0.531, 15.62], [5.481, 7.119, 18.967], [5.001, 3.643, 15.014], [1.856, 3.528, 19.504], [0.791, 8.806, 23.238], [7.191, 3.544, 22.804], [1.738, 7.145, 19.183], [6.861, 4.269, 14.461], [1.274, 3.697, 15.446], [5.246, 7.677, 16.991], [4.85, 5.258, 19.662], [8.439, 3.542, 21.219], [8.483, 8.789, 23.183], [5.718, 3.549, 21.414], [1.941, 7.054, 22.809], [0.468, 0.051, 21.42], [8.783, 7.096, 18.77], [3.189, 7.06, 21.222], [1.833, 1.386, 19.235], [8.838, 0.031, 17.671], [8.439, 0.041, 21.224], [5.718, 7.052, 21.416], [9.767, 1.774, 19.603], [9.622, 0.382, 15.834], [0.466, 7.054, 21.422], [4.603, 1.799, 21.704], [7.189, 7.044, 22.807], [5.812, 3.772, 16.955], [9.57, 1.921, 14.632], [1.939, 0.054, 22.812], [8.488, 5.288, 23.178], [9.854, 1.798, 21.706], [1.812, 9.233, 19.072], [6.042, 1.797, 23.231], [3.234, 8.805, 23.182], [0.498, 3.589, 18.033], [6.195, -0.123, 16.966], [5.352, 3.484, 18.787], [7.05, 8.607, 16.262], [10.657, 0.064, 18.865], [3.453, 0.398, 17.155], [9.822, 8.76, 19.588], [3.387, 0.026, 19.06], [3.19, 3.552, 21.218], [3.239, 5.304, 23.173], [3.236, 1.807, 23.18], [9.856, 5.298, 21.705], [9.411, 5.302, 19.637], [2.624, 7.52, 15.71], [7.138, 8.446, 18.776], [9.852, 8.801, 21.709], [7.188, 0.044, 22.809], [8.478, 7.284, 16.738], [6.046, 5.297, 23.228], [4.606, 5.3, 21.7], [4.634, 8.944, 19.602], [0.468, 3.548, 21.42], [4.82, 1.552, 19.543], [1.666, 5.374, 19.987], [1.944, 3.551, 22.807], [4.602, 8.801, 21.707], [6.041, 8.797, 23.235], [3.189, 0.058, 21.225], [0.519, 3.3, 13.527], [4.451, 5.548, 15.785], [3.361, 6.725, 18.085], [7.032, 5.895, 18.489], [0.738, 0.56, 16.93], [3.206, 7.854, 12.676], [2.235, 8.998, 14.185], [9.578, 10.102, 12.379], [2.113, 2.255, 16.789], [6.54, 7.399, 14.847], [10.17, 5.427, 14.098], [7.064, 5.495, 16.16], [5.419, 7.915, 13.013], [0.746, 7.362, 12.667], [6.029, 1.797, 14.74], [7.006, 0.246, 19.027], [10.618, 5.212, 16.334], [7.657, 2.399, 13.475], [8.779, 4.376, 16.945], [4.296, 9.557, 14.484]]}, "notes_on_the_results": {"known_limit": "Where our DFT code holds a lanthanide's 4f shell in the core, it uses pslibrary's PAW files with an added f projector. That projector was set by agreement with VASP, so a repeat in VASP isn't wholly independent. "}, "run_times": ["melt and quench of 2 cells with the learned potential PET-MAD, 64 runs (164 atoms): 3,390 to 8,119 s each on 4 vCPUs (AMD EPYC).", "r²SCAN relaxation in our DFT code, 128 runs (164 atoms): 139 to 1,400 s each on 16 vCPUs (AMD EPYC, Intel Xeon).", "HSE06 single point in our DFT code, 4 runs (164 atoms): 642 to 1,086 s each on 16 vCPUs (AMD EPYC, Intel Xeon)."]}